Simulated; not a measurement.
{"material": "amorphous SiO₂/largely crystalline HfO₂ with an oxide layer of 50% Po and 50% Ta", "family": "dipole layers between amorphous silica and largely crystalline hafnia", "design": {"dopant": "Po", "codopant": "Ta", "share": 50}, "added_cations_1e14_per_cm2": {"Po": 3.63, "Ta": 3.63}, "method": "Learned potentials made this structure. NEP89 quenched the two films, and PET-MAD relaxed them, and then, with every mass set to 25 u, melted the middle of the stack at 5000 K, held it at 3200 K for 4.5 ps, cooled it to 1400 K in 9 ps and then to 100 K, and relaxed it. r²SCAN at 500 eV (PAW, Γ point, dipole correction) then relaxed it for up to 12 steps, towards 0.12 eV/Å. Atoms tagged 0 stayed where the potentials put them, and those tagged 2 moved as one body. The undoped stacks' and crystalline oxides' values were calculated beforehand in the DFT code, with the same PAW files. A threshold shift is the vacuum step of a blank, which is the same stack with a layer of HfO₂, less this stack's.", "check_against_measurements": "This method missed its check: for six elements, differences between mean shifts were 0.32 V off, where 0.25 was allowed and predicting no change gives 0.44. That supports a large change's direction, and not its size. The other quantities are unchecked. No measured shift was compared for Po.", "limits": "There is no silicon channel, gate metal or fixed charge, and the layer was put at the interface by hand. The potentials have no explicit long-range electrostatics. PET-MAD's energies favour large dipoles more than r²SCAN's do, so it probably exaggerates differences between layers. The slab's free faces can set its gap. The melt's height is fixed by an assumed volume for each oxide, which the added thickness mostly repeats.", "note": "This is one small glass. Its step scatters from glass to glass by 0.6 to 1.2 V, depending on the layer, so only the mean of many is a prediction. A state's shares are as the DFT code divides it among the atoms, and another division would give other shares.", "zero_of_the_shifts": "The blank only adds HfO₂ to HfO₂, which should shift nothing, yet its vacuum step lies 0.26 ± 0.05 V from that of the stack with no layer, for an unknown cause. So the zero of these shifts is unsure by about that much, and those from the blank were mostly more negative than the measured ones.", "threshold_shift_of_all_cells_V": {"mean": -0.796, "standard_error": 0.076, "cells": 125, "mean_from_the_stack_with_no_layer": -0.512}, "r2SCAN": {"vacuum_step_hafnia_less_silica_eV": 0.113, "slab_gap_eV": 1.989, "highest_filled_state_shares": {"Si": 0.0, "O": 0.94, "Hf": 0.05, "Ta": 0.0, "Po": 0.0}, "lowest_empty_state_shares": {"Si": 0.03, "O": 0.43, "Hf": 0.0, "Ta": 0.0, "Po": 0.54}, "threshold_shift_V": -1.978, "largest_force_left_eV_per_angstrom": 0.09, "dopants": {"Po": {"effective_coordination_number": 3.39, "oxygen_bond_angstrom": 2.03, "share_of_its_oxygens_on_Si": 0.5, "share_of_its_oxygens_on_Hf": 0.5}, "Ta": {"effective_coordination_number": 5.5, "oxygen_bond_angstrom": 1.968, "share_of_its_oxygens_on_Si": 0.0, "share_of_its_oxygens_on_Hf": 0.9}}, "Si_O_Si_bridges": 42, "oxygens_on_one_Si": 12, "O_O_bonds": 0}, "structure_from_the_learned_potentials": {"cell_angstrom": [10.5, 10.5, 30.0], "elements": "Si O O O O Si O Si O O O O O O O O Si O O O O Si Si O Si Si Si Si O O O O O O O O O Si O O O Si Si O O O Si O Si Si Si Si O O Si O O O O O O O Si Si O O Si Si O Si O O O O O O O Hf O O O O O O Hf Hf Hf Hf Hf Hf Hf O O Hf Hf Hf Hf Hf Hf Hf Hf Hf Hf O O O O O Hf O O O Hf O O Hf O O O O O O O O O O O O O Hf O O Hf O O O O O Hf O O O O O O Ta O Po O O Po O Ta O O O O O O O Po O Po Ta O O O Ta O O", "tags": "00000110011001011111111110001000100000011011111001110100100101001111111022111212111212111222212111111221221221112122111222122212221122221112211211111111111111111111111111", "positions_angstrom": [[9.438, 1.567, 7.48], [3.667, 6.087, 7.64], [10.252, 8.343, 5.86], [7.912, 2.169, 7.633], [0.241, 3.894, 8.761], [1.133, 8.388, 11.879], [7.424, 6.594, 19.991], [0.986, 3.529, 7.388], [6.335, 0.138, 7.395], [6.34, 4.452, 10.974], [4.871, 0.05, 11.187], [3.45, 8.221, 9.163], [4.907, 9.695, 5.503], [1.969, 2.447, 10.149], [9.073, 8.654, 8.359], [3.775, 4.45, 10.002], [1.14, 5.343, 12.346], [7.437, 9.209, 13.026], [0.184, 5.225, 11.066], [3.505, 10.183, 13.567], [2.526, 9.119, 11.505], [7.944, 7.771, 12.4], [5.014, 5.282, 10.649], [0.204, 8.225, 10.534], [9.852, 4.784, 9.771], [6.342, 1.71, 7.75], [2.511, 9.424, 8.573], [1.383, 8.343, 6.063], [4.382, 5.692, 12.114], [2.467, 2.821, 7.51], [5.47, 8.047, 7.443], [5.261, 2.635, 6.934], [6.885, 1.968, 11.495], [9.355, 0.16, 6.7], [1.267, 4.969, 6.714], [10.402, 2.577, 6.624], [9.43, 6.233, 9.1], [3.481, 10.419, 5.915], [10.253, 1.352, 8.874], [1.789, 10.435, 9.56], [5.361, 6.486, 9.631], [2.72, 5.62, 6.393], [4.304, 0.083, 14.927], [8.669, 3.788, 10.295], [5.712, 1.763, 9.266], [10.392, 1.98, 14.033], [3.01, 3.364, 10.959], [7.583, 8.795, 6.114], [6.082, 9.27, 6.579], [5.429, 1.547, 10.84], [3.92, 9.617, 12.122], [9.37, 7.756, 9.683], [2.229, 6.995, 5.629], [0.455, 9.349, 13.043], [9.071, 9.065, 6.771], [2.196, 9.582, 5.344], [7.624, 0.673, 14.793], [1.453, 8.596, 7.669], [3.56, 4.339, 5.727], [8.155, 7.909, 10.797], [3.37, 10.364, 7.555], [0.421, 5.04, 13.731], [4.518, 7.212, 8.452], [3.714, 2.834, 6.414], [4.874, 8.31, 12.302], [9.279, 7.29, 13.126], [7.158, 9.642, 14.613], [7.552, 3.486, 11.449], [2.264, 4.18, 12.143], [0.932, 1.226, 9.958], [4.246, 2.461, 11.489], [3.457, 1.497, 5.484], [0.292, 9.804, 22.629], [3.797, 2.03, 22.837], [3.878, 6.11, 18.936], [7.462, 1.476, 19.313], [2.1, 3.294, 21.076], [7.295, 0.558, 24.218], [8.922, 6.808, 17.267], [7.291, 9.803, 22.631], [0.125, 4.442, 16.262], [5.683, 3.254, 20.864], [1.875, 5.892, 20.613], [5.543, 6.964, 24.649], [7.299, 4.662, 20.518], [3.795, 0.556, 24.216], [9.528, 3.802, 14.441], [7.627, 10.294, 20.548], [2.151, 7.35, 19.224], [2.043, 8.395, 23.113], [9.044, 3.148, 23.133], [9.042, 4.522, 24.602], [2.045, 1.708, 24.653], [8.839, 7.738, 19.067], [5.544, 8.394, 23.113], [0.23, 9.892, 20.489], [8.851, 4.661, 17.491], [6.464, 2.38, 15.583], [3.589, 4.647, 20.433], [3.722, 10.028, 20.414], [2.365, 1.026, 17.563], [7.293, 5.814, 24.228], [3.793, 5.815, 24.227], [5.385, 5.767, 20.751], [9.043, 6.963, 24.648], [5.542, 9.769, 24.58], [9.717, 2.97, 18.447], [2.041, 4.522, 24.602], [5.545, 3.146, 23.134], [8.509, 5.495, 15.216], [1.705, 4.119, 18.831], [3.565, 5.217, 16.351], [0.293, 5.814, 24.226], [1.622, 6.917, 12.418], [3.792, 4.554, 22.648], [0.294, 0.558, 24.216], [1.8, 0.301, 19.564], [5.96, 1.816, 17.313], [8.992, 8.583, 21.013], [0.292, 4.556, 22.647], [5.543, 4.522, 24.602], [7.294, 4.556, 22.647], [2.109, 8.723, 21.012], [0.294, 2.033, 22.838], [9.046, 9.767, 24.581], [2.042, 6.964, 24.647], [9.597, 5.491, 19.286], [3.794, 7.278, 22.832], [0.293, 7.277, 22.83], [9.044, 8.393, 23.114], [9.003, 3.642, 21.058], [7.034, 4.282, 18.46], [2.046, 3.146, 23.133], [9.045, 1.706, 24.655], [7.293, 7.277, 22.83], [7.296, 2.032, 22.839], [5.936, 4.304, 15.828], [2.423, 2.767, 16.715], [0.363, 4.317, 20.431], [5.546, 1.707, 24.656], [2.045, 9.769, 24.582], [0.469, 0.641, 17.099], [9.309, 0.699, 21.05], [3.789, 9.803, 22.628], [8.057, 8.61, 15.483], [5.574, 7.36, 19.551], [8.186, 3.659, 12.925], [9.651, 0.489, 12.957], [4.948, 1.523, 14.656], [5.571, 9.448, 14.968], [9.09, 1.183, 17.633], [5.595, 0.564, 20.626], [5.134, 5.01, 17.391], [0.329, 8.182, 19.217], [3.862, 8.598, 19.003], [5.297, 8.527, 21.042], [5.909, 6.687, 17.634], [6.972, 8.78, 19.088], [4.479, 3.68, 18.715], [9.186, 9.985, 18.884], [9.573, 7.197, 15.28], [0.216, 1.103, 11.382], [5.036, 6.818, 13.603], [5.623, 2.009, 19.253], [6.864, 6.61, 12.837], [3.358, 10.451, 16.207], [8.398, 3.079, 16.026], [1.84, 4.606, 17.059], [3.986, 1.051, 18.918], [1.558, 6.474, 17.516]]}, "structure_after_r2SCAN": {"cell_angstrom": [10.5, 10.5, 30.0], "elements": "Si O O O O Si O Si O O O O O O O O Si O O O O Si Si O Si Si Si Si O O O O O O O O O Si O O O Si Si O O O Si O Si Si Si Si O O Si O O O O O O O Si Si O O Si Si O Si O O O O O O O Hf O O O O O O Hf Hf Hf Hf Hf Hf Hf O O Hf Hf Hf Hf Hf Hf Hf Hf Hf Hf O O O O O Hf O O O Hf O O Hf O O O O O O O O O O O O O Hf O O Hf O O O O O Hf O O O O O O Ta O Po O O Po O Ta O O O O O O O Po O Po Ta O O O Ta O O", "tags": "00000110011001011111111110001000100000011011111001110100100101001111111022111212111212111222212111111221221221112122111222122212221122221112211211111111111111111111111111", "positions_angstrom": [[9.438, 1.567, 7.48], [3.667, 6.087, 7.64], [10.252, 8.343, 5.86], [7.912, 2.169, 7.633], [0.241, 3.894, 8.761], [1.165, 8.378, 11.853], [7.762, 6.374, 19.925], [0.986, 3.529, 7.388], [6.335, 0.138, 7.395], [6.434, 4.466, 11.072], [4.916, 0.024, 11.126], [3.45, 8.221, 9.163], [4.907, 9.695, 5.503], [2.062, 2.435, 10.068], [9.073, 8.654, 8.359], [3.921, 4.39, 9.965], [1.21, 5.34, 12.294], [7.649, 9.154, 13.0], [0.195, 5.221, 11.06], [3.65, 10.118, 13.557], [2.558, 9.136, 11.504], [8.072, 7.684, 12.398], [5.105, 5.268, 10.657], [0.236, 8.223, 10.5], [9.858, 4.789, 9.771], [6.342, 1.71, 7.75], [2.511, 9.424, 8.573], [1.383, 8.343, 6.063], [4.459, 5.684, 12.109], [2.467, 2.821, 7.51], [5.47, 8.047, 7.443], [5.261, 2.635, 6.934], [6.931, 1.938, 11.476], [9.355, 0.16, 6.7], [1.267, 4.969, 6.714], [10.402, 2.577, 6.624], [9.43, 6.233, 9.1], [3.481, 10.419, 5.915], [10.253, 1.352, 8.874], [1.775, 10.424, 9.556], [5.388, 6.477, 9.613], [2.72, 5.62, 6.393], [4.533, -0.026, 14.878], [8.69, 3.776, 10.27], [5.733, 1.778, 9.262], [10.577, 1.802, 14.071], [3.094, 3.339, 10.904], [7.583, 8.795, 6.114], [6.082, 9.27, 6.579], [5.473, 1.527, 10.836], [3.985, 9.59, 12.082], [9.388, 7.751, 9.678], [2.229, 6.995, 5.629], [0.46, 9.341, 12.999], [9.071, 9.065, 6.771], [2.196, 9.582, 5.344], [7.898, 0.487, 14.818], [1.453, 8.596, 7.669], [3.56, 4.339, 5.727], [8.183, 7.855, 10.784], [3.37, 10.364, 7.555], [0.58, 4.997, 13.713], [4.518, 7.212, 8.452], [3.714, 2.834, 6.414], [4.942, 8.279, 12.224], [9.421, 7.154, 13.045], [7.366, 9.482, 14.606], [7.634, 3.441, 11.471], [2.326, 4.188, 12.036], [0.966, 1.254, 9.935], [4.29, 2.424, 11.501], [3.457, 1.497, 5.484], [0.63, 9.59, 22.593], [4.134, 1.816, 22.801], [4.217, 5.891, 18.912], [7.781, 1.269, 19.269], [2.439, 3.091, 21.018], [7.633, 0.344, 24.182], [9.252, 6.615, 17.215], [7.628, 9.589, 22.595], [0.402, 4.284, 16.2], [6.012, 3.055, 20.831], [2.219, 5.685, 20.579], [5.88, 6.75, 24.613], [7.612, 4.465, 20.518], [4.132, 0.342, 24.181], [9.765, 3.665, 14.446], [7.95, 10.084, 20.525], [2.484, 7.142, 19.193], [2.381, 8.181, 23.078], [9.381, 2.934, 23.097], [9.379, 4.308, 24.567], [2.382, 1.494, 24.617], [9.182, 7.551, 19.038], [5.881, 8.18, 23.077], [0.569, 9.69, 20.462], [9.184, 4.459, 17.527], [6.74, 2.225, 15.573], [3.93, 4.445, 20.428], [4.052, 9.81, 20.378], [2.658, 0.876, 17.548], [7.63, 5.6, 24.192], [4.13, 5.601, 24.192], [5.723, 5.582, 20.736], [9.38, 6.749, 24.613], [5.879, 9.555, 24.544], [10.034, 2.763, 18.409], [2.379, 4.308, 24.566], [5.882, 2.932, 23.098], [8.695, 5.332, 15.139], [2.005, 3.94, 18.766], [3.881, 5.034, 16.322], [0.63, 5.6, 24.191], [1.692, 6.911, 12.363], [4.129, 4.34, 22.612], [0.632, 0.344, 24.181], [2.113, 0.122, 19.528], [6.273, 1.603, 17.274], [9.326, 8.376, 20.963], [0.63, 4.342, 22.611], [5.88, 4.308, 24.566], [7.631, 4.342, 22.611], [2.452, 8.519, 20.957], [0.631, 1.818, 22.802], [9.384, 9.553, 24.546], [2.38, 6.75, 24.611], [9.964, 5.304, 19.237], [4.131, 7.064, 22.796], [0.63, 7.063, 22.794], [9.381, 8.179, 23.078], [9.333, 3.465, 21.008], [7.35, 4.093, 18.432], [2.383, 2.932, 23.098], [9.382, 1.492, 24.619], [7.63, 7.063, 22.795], [7.633, 1.818, 22.803], [6.22, 4.121, 15.8], [2.744, 2.595, 16.654], [0.708, 4.116, 20.419], [5.884, 1.493, 24.62], [2.382, 9.555, 24.546], [0.77, 0.492, 17.049], [9.631, 0.492, 20.99], [4.126, 9.589, 22.593], [8.226, 8.394, 15.435], [5.914, 7.154, 19.516], [8.394, 3.467, 12.901], [9.718, 0.495, 12.903], [5.243, 1.373, 14.579], [5.76, 9.286, 14.872], [9.402, 0.976, 17.618], [5.915, 0.368, 20.605], [5.446, 4.814, 17.387], [0.673, 7.987, 19.172], [4.2, 8.387, 18.959], [5.639, 8.332, 20.991], [6.221, 6.495, 17.588], [7.316, 8.583, 19.049], [4.801, 3.466, 18.693], [9.523, 9.779, 18.826], [9.744, 7.005, 15.226], [0.271, 1.214, 11.371], [5.087, 6.851, 13.566], [5.94, 1.794, 19.241], [6.935, 6.614, 12.929], [3.635, 10.305, 16.181], [8.681, 2.897, 16.006], [2.145, 4.434, 17.009], [4.308, 0.84, 18.874], [1.898, 6.304, 17.447]]}, "run_times": ["melt and quench of 2 cells with the learned potential PET-MAD, 64 runs (170 atoms): 2,126 to 9,686 s each on 4 vCPUs (AMD EPYC, Intel Xeon).", "r²SCAN relaxation, 126 runs (170 atoms): 477 to 2,727 s each on 16 vCPUs (AMD EPYC, Intel Xeon).", "HSE06 single point, 4 runs (170 atoms): 732 to 1,342 s each on 16 vCPUs (AMD EPYC, Intel Xeon)."]}